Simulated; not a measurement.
{"formula": "RhV3S8", "space_group": "C2", "property": "magnetic ground state among collinear orders", "method": {"name": "r²SCAN+rVV10", "program": "dft", "known_error": "On metals of V to Ni other than oxides and halides in our tests, it told rightly whether a magnet has a net moment or is an antiferromagnet in 82 of 96, made strong magnets' net moments 14% too large on average, and gave moments to 13 of 22 that have no magnetic order. Its competing phases and elements may have used any of our builds. Put on one zero, their energies agreed within 0.13 meV per atom in nine of ten, but about one magnetic run in fifty ended in another state."}, "notes": ["The moments are spins alone, and a site's is that within a sphere whose radius is about 0.4 of its atom's shortest bond.", "A label such as V1 counts that element's sites, in the structure's order.", "The polarisation is averaged over about 0.1 eV.", "r²SCAN+rVV10 can give a metal moments that are too large, or that the real one lacks, and can choose the wrong order."], "caution": "Some of these results are doubtful; see the notes after them.", "structure": {"cell": {"a": 11.338, "b": 6.522, "c": 7.067, "beta": 122.65}, "sites": [["Rh", "2a", 0, 0, 0], ["V", "2a", 0, 0.4399, 0], ["V", "4c", 0.2309, 0.2186, 0.0156], ["S", "4c", 0.0004, 0.23, 0.2616], ["S", "4c", 0.0166, 0.7249, 0.7945], ["S", "4c", 0.2462, 0.4616, 0.2426], ["S", "4c", 0.2464, 0.9539, 0.2341]], "relaxed_in": "r²SCAN+rVV10", "starting_structure": "a calculated one from the Alexandria database"}, "values": {"magnetic_order": "ferromagnetic", "kind_of_order_is_decided_in_this_method": false, "net_moment_μB_per_formula_unit": 2.0, "magnetisation_T": 0.11, "site_moments_μB": {"Rh": -0.05, "V1": 1.01, "V2": 0.6, "S3": -0.07, "S1": -0.06, "S2": -0.05, "S4": -0.07}, "spin_polarisation_at_fermi_level_percent": 100, "whole_band_gap_of_the_insulating_spin_eV": 0.68, "list_of_orders_from_another_structure_or_filling": [{"order": "parallel spins (0.9 μB on V)", "energy_meV_per_magnetic_atom": 0}, {"order": "spins opposed in none of the V–V pairs at 3.27 Å and all at 6.18 Å (0.9 μB on V)", "energy_meV_per_magnetic_atom": 1.0}, {"order": "spins opposed in 2/3 of the V–V pairs at 3.27 Å and 1/3 at 6.18 Å", "energy_meV_per_magnetic_atom": 45}, {"order": "spins opposed in 2/3 of the V–V pairs at 3.27 Å and 2/3 at 6.18 Å", "energy_meV_per_magnetic_atom": 46}]}, "ground_state": {"method": "r²SCAN+rVV10", "program": "dft", "energy_above_hull_meV_per_atom": 44}, "notes_on_the_results": {"notes": ["By their coarse meshes of k-points, the list's energies can be several meV off.", "The runs in the list of orders had another structure, spin state or filling of the orbitals than the ground state, so their energies don't measure the coupling of its spins.", "The crystal's relaxation began in space group R-3m with 12 atoms in the primitive cell, and didn't keep that symmetry.", "The magnetic order is undecided, since an order that lay near or below parallel spins in rougher runs has no final run on this structure. The values are for the lowest that has one.", "This is the lowest state found from 14 collinear starts. The list's distances and energies, per V, are from rougher runs with fewer k-points, on the structure to which parallel spins first relaxed. With the two compared states relaxed and with the full k-points, the best other state (spins opposed in 2/3 of the pairs at 3.27 Å and 1/3 at 6.18 Å) lies 15.7 meV per V higher. The list leaves out further states, from +46 up.", "Parallel spins gain 222 meV per V by a distortion that changes the crystal's symmetry, to which an opposed order led.", "Another order, which lay 1.0 meV per V above parallel spins in the rougher runs, has no final run on this state's structure. So their lead may be smaller.", "It is a half-metal, with its gap in the minority spin.", "The ground state's bands, in r²SCAN+rVV10, touch or overlap only slightly, and that functional can close a real gap."]}}